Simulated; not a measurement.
{"subject": "Segregation of Ru in place of Si to the coincidence interface of C54 TiSi2(001) with two sheets of graphene", "series": ["Guests in place of Si at the coincidence interface of C54 TiSi2(001) with two sheets of graphene, in which the guest changes", "Ru in place of Si at the interfaces of TiSi2 (C54), in which the other material or the faces that meet changes"], "method": "Plane-wave PAW r²SCAN+rVV10, at a cutoff of 450 eV, with no spin–orbit coupling, zero-point energy or entropy. The periodic cell has 111 sites and one guest for every 0.59 nm² of the interface, 8.2 Å from its images. Its size is fixed, and its second interface, whose atoms are held, is 16.0 Å away across the TiSi2. The learned potential PET-MAD proposed forms at the interface from 84 starts. r²SCAN+rVV10 relaxed 6 of those forms, mostly the likeliest to be lowest. The perfect crystal, in a cell of 96 sites, was searched likewise. Throughout, the perfect crystal included, the guest replaces one Si atom. It may prefer another sort of site, which isn't compared here. A guest beside a vacancy wasn't tried, and a large one may lie lower there. Nor was it tried on the sites of the C or inside that, where it may lie lower. Relaxations ran to 0.015 eV/Å, looser than the program's default, on 6 k-points with a Gaussian smearing of 0.25 eV. Each energy is a single point on 41 k-points, at a smearing of 0.15 eV, with a search for lower electronic states, extrapolated to no smearing. In those the program solves a few k-points and interpolates to the rest, which isn't its default, and the search's trials take a coarser mesh. The other cells' meshes are about as dense. The other methods are such single points on r²SCAN+rVV10's lowest structures, scaled to their own volume of TiSi2: rev-vdW-DF2 (390 eV, lengths × 1.0059) and RPBE+D4 (390 eV, lengths × 0.9936). Neighbours are an element's atoms up to 1.25 times as far as its nearest. A segregation energy is a form's energy less that of the guest's lowest form in the perfect crystal, so a negative one means that the interface binds it. Whether the guest would dissolve or precipitate isn't tested.", "known_errors": "In our tests on 6 cases at interfaces, twice the area moved the lowest segregation energy by 0.04 eV on average (8% of the mean size, and at most 0.11 eV), and the change in the work of separation by 0.07 eV on average (8% of the mean size, and at most 0.18 eV). Harder searches on other potentials found a form over 0.05 eV lower, in the bulk or at the interface, in none of 20 random cases, and on the faces in 4 of 20. None of those tests had a compound wire or SiO2. ", "lab_check": "Too few measurements could be compared to pass or fail our segregation energies at interfaces. Against the only one, a loosely measured enthalpy at Al's interface with Al₂O₃, r²SCAN bound the guest too weakly, by 57% of the measured size.", "clean_interface": {"method": "r²SCAN+rVV10", "surface_cells_of_wire_and_partner": [1, 4], "angle_between_their_shortest_lattice_vectors_deg": 0.1, "wire_strain_percent": 0, "partner_principal_strains_percent": [-2.8, -3.4], "wire_thickness_A": 16.0, "partner_thickness_A": 6.6, "wire_atoms_in_a_full_layer": 9, "wire_atoms_added_at_the_interface": 0, "wires_outer_layers": [{"atoms": 1, "spacing_from_the_partners_first_layer_A": 2.15}, {"atoms": 8, "spacing_from_the_partners_first_layer_A": 3.26}], "pairs_across_the_interface": {"Si-C": {"shortest_A": 3.19}, "Ti-C": {"shortest_A": 2.44, "within_2.83_A": {"pairs_per_nm2": 10.2, "mean_A": 2.48}}}, "parted_face": "The faces keep the interface's own arrangement or number of atoms, so they aren't both perfect.", "work_of_adhesion_against_a_perfect_face_J_m2": 0.44, "work_of_parting_one_layer_within_the_wire_J_m2": 3.76, "found_by": "learned potentials' searches over translations and the number of the wire's formula units, with the lowest forms relaxed in r²SCAN+rVV10. The orientation and termination were chosen, and the interface was kept sharp.", "antisites": "The clean interface already has Si on a site of the crystal's Ti (2.0 Å from the plane). Sites here are named by their atoms in the clean cell. So a guest or vacancy in such an atom's place is really on the other sublattice, and its binding includes that antisite's removal, while the other element in its place restores the crystal's order."}, "in_the_perfect_crystal": [{"form": "in place of Si", "r²SCAN+rVV10": {"site_without_the_guest": {"neighbours": "5 Si at a mean 2.65 Å and 5 Ti at a mean 2.66 Å", "Voronoi_volume_A3": 13.9}, "guest_to_neighbours_A": {"Ti": [2.54, 2.55, 2.55, 2.86, 2.87], "Si": [2.54, 2.55, 2.63, 2.63, 2.78, 2.99, 2.99]}, "guest_Voronoi_volume_A3": 13.6, "largest_move_of_the_host_A": 0.17, "guest_Bader_charge_e": -0.94}}], "at_the_interface": [{"form": "in place of Si, 2.0 Å from the plane", "such_places_per_nm2": 1.7, "r²SCAN+rVV10": {"site_without_the_guest": {"neighbours": "5 Si at a mean 2.67 Å and 3 Ti at a mean 2.81 Å", "Voronoi_volume_A3": 18.3}, "guest_to_neighbours_A": {"Si": [2.33, 2.36, 2.48, 2.49, 2.56, 2.61], "Ti": [2.72, 2.91, 3.0]}, "guest_Voronoi_volume_A3": 15.5, "largest_move_of_the_host_A": 0.59, "guest_Bader_charge_e": -1.12, "segregation_energy_eV": -2.6}}, {"form": "in place of Si, 3.8 Å from the plane", "such_places_per_nm2": 1.7, "r²SCAN+rVV10": {"site_without_the_guest": {"neighbours": "5 Si at a mean 2.55 Å and 4 Ti at a mean 2.67 Å", "Voronoi_volume_A3": 13.7}, "guest_off_that_site_A": 0.48, "guest_to_neighbours_A": {"Si": [2.4, 2.41, 2.57, 2.62, 2.64, 2.64, 2.7], "Ti": [2.73, 2.74, 2.87, 2.97]}, "guest_Voronoi_volume_A3": 13.6, "largest_move_of_the_host_A": 0.49, "guest_Bader_charge_e": -1.05, "segregation_energy_eV": -1.27}}, {"form": "in place of Si, 3.8 Å from the plane", "such_places_per_nm2": 1.7, "r²SCAN+rVV10": {"site_without_the_guest": {"neighbours": "5 Si at a mean 2.56 Å and 4 Ti at a mean 2.69 Å", "Voronoi_volume_A3": 13.9}, "guest_off_that_site_A": 0.44, "guest_to_neighbours_A": {"Si": [2.37, 2.45, 2.53, 2.58, 2.64, 2.65, 2.67], "Ti": [2.7, 2.89, 2.9, 2.91]}, "guest_Voronoi_volume_A3": 13.5, "largest_move_of_the_host_A": 0.52, "guest_Bader_charge_e": -1.05, "segregation_energy_eV": -1.24}}, {"form": "in place of Si, 1.6 Å from the plane (the roomiest site)", "such_places_per_nm2": 1.7, "r²SCAN+rVV10": {"site_without_the_guest": {"neighbours": "5 Si at a mean 2.84 Å, 3 Ti at a mean 2.59 Å and 9 C at a mean 3.70 Å", "Voronoi_volume_A3": 18.5}, "guest_off_that_site_A": 0.34, "guest_to_neighbours_A": {"Si": [2.41, 2.57, 2.67, 2.75, 2.96], "Ti": [2.55, 2.62, 2.81]}, "guest_Voronoi_volume_A3": 17.6, "largest_move_of_the_host_A": 0.17, "guest_Bader_charge_e": -0.74, "segregation_energy_eV": -0.87}}, {"form": "in place of Si, 3.8 Å from the plane (the tightest site)", "such_places_per_nm2": 1.7, "r²SCAN+rVV10": {"site_without_the_guest": {"neighbours": "5 Si at a mean 2.58 Å and 5 Ti at a mean 2.68 Å", "Voronoi_volume_A3": 13.5}, "guest_off_that_site_A": 0.47, "guest_to_neighbours_A": {"Si": [2.39, 2.45, 2.48, 2.64, 2.67, 2.72], "Ti": [2.5, 2.65, 2.87, 2.95, 3.01]}, "guest_Voronoi_volume_A3": 13.6, "largest_move_of_the_host_A": 0.38, "guest_Bader_charge_e": -0.99, "segregation_energy_eV": -0.87}}, {"form": "in place of Si, 3.7 Å from the plane", "such_places_per_nm2": 1.7, "r²SCAN+rVV10": {"site_without_the_guest": {"neighbours": "6 Si at a mean 2.69 Å and 5 Ti at a mean 2.68 Å", "Voronoi_volume_A3": 13.7}, "guest_off_that_site_A": 0.47, "guest_to_neighbours_A": {"Si": [2.4, 2.42, 2.51, 2.63, 2.7, 2.72], "Ti": [2.52, 2.69, 2.9, 2.98, 2.99]}, "guest_Voronoi_volume_A3": 13.6, "largest_move_of_the_host_A": 0.46, "guest_Bader_charge_e": -0.97, "segregation_energy_eV": -0.79}}], "lowest_form": {"segregation_energy_eV": {"r²SCAN+rVV10": -2.6, "rev-vdW-DF2": -2.31, "RPBE+D4": -2.74}, "agreement": "The methods agree on the sign. In r²SCAN+rVV10, rev-vdW-DF2 and RPBE+D4 the interface binds the guest. They span 0.43 eV, or 16% of the largest."}, "cohesion": {"method": "The cell is parted between its two materials by 13 Å of vacuum, with a dipole correction, and relaxed. The change in the work of separation is the guest's energy on the faces less that in its lowest form at the interface (Rice and Wang's measure), so a positive one strengthens it and a negative one embrittles it. This is ideal brittle parting, with no plasticity, and it matters only as far as the guest gathers there. r²SCAN+rVV10 relaxed 3 of the potential's forms on the faces. The two materials stay joined at the cell's second interface.", "lab_check": "This sort missed its lab check, of the sign of a guest's effect on adhesion. With the guest in the lowest form that counted on either face, r²SCAN (in some cases r²SCAN+rVV10) had the right sign in 12 of 13 cases where it lowers a measured adhesion, and in 6 of 11 where it raises one (3 of 11 before we found values on oxides' faces unsound, and stopped counting them). With the guest kept on the wire's face those were 9 of 13 and 9 of 11. Most of the measurements are loose, and a bare face can be far more reactive than a real one.", "doubts": ["Some of these results are doubtful; see the notes after them."], "with_the_guest_on_the_face_of_the_wire": {"form": "in place of Si, 0.7 Å beneath the outermost plane of the face of TiSi2, though open to the vacuum", "r²SCAN+rVV10": {"site_without_the_guest": {"neighbours": "5 Si at a mean 2.66 Å and 2 Ti at a mean 2.63 Å"}, "guest_off_that_site_A": 0.37, "guest_to_neighbours_A": {"Si": [2.34, 2.35, 2.53, 2.56, 2.56, 2.59, 2.61], "Ti": [3.0, 3.02, 3.14]}, "largest_move_of_the_host_A": 1.14, "guest_Bader_charge_e": -1.1, "change_in_work_function_eV": 0.09, "segregation_energy_eV": -2.73}, "change_in_work_of_separation_eV_per_guest": {"r²SCAN+rVV10": -0.13, "rev-vdW-DF2": -0.09, "RPBE+D4": -0.23}, "at_this_coverage": {"r²SCAN+rVV10": {"J_m2": -0.04, "percent_of_the_clean_work": -6.3}}, "agreement": "The methods agree on the sign. In r²SCAN+rVV10, rev-vdW-DF2 and RPBE+D4 it lowers the work of this parting, which may not be the easiest. They span 0.14 eV, or 61% of the largest."}, "with_the_guest_on_the_face_of_the_other_material": "No form there counted, so there's no value, though that parting may be the easier one.", "notes_on_the_results": {"doubts": ["A form that counts on the faces moves three or more of the host's atoms by over 0.6 Å in this narrow cell, so its energy may depend on the coverage. ", "So its faces are metastable, and the value of a guest that disturbs them is unsure by up to about 0.4 eV."]}}, "structure": {"about": "The lowest form at the interface, relaxed in r²SCAN+rVV10, in Å, from the guest outwards. The interface is normal to z.", "cell": [[7.103, 4.125, 0.0], [-7.145, 4.125, 0.0], [0.772, -0.391, 22.646]], "atoms": "Ru 0.00 0.00 0.00; Si -0.09 -1.42 -1.85; Si -0.01 1.47 -1.85; Si -0.39 2.43 0.32; Si 0.12 -2.47 0.34; Si 2.09 1.41 0.40; Si -2.20 -1.35 0.31; Ti 2.03 -1.08 1.45; Ti 2.36 -0.04 -1.71; Ti -2.45 0.08 -1.74; C -0.31 0.20 3.70; C 0.88 -0.49 3.59; Si -3.35 1.91 0.05; Si 2.31 2.69 -1.74; C -1.49 -0.49 3.66; Si -2.43 -2.66 -1.76; C -0.32 1.57 3.69; C 0.89 -1.86 3.48; C 2.07 0.20 3.52; Si 1.14 0.67 -3.90; Si -1.23 -0.63 -3.91; C -1.48 -1.86 3.62; C 0.87 2.26 3.60; C -0.30 -2.55 3.56; C 2.06 1.58 3.55; C -2.68 0.20 3.54; Ti -0.07 4.14 -1.71; C -1.50 2.26 3.60; Ti 1.15 -2.04 -3.93; Ti -1.25 2.08 -3.94; C -2.68 1.57 3.51; C 2.08 -2.55 3.35; C 3.26 -0.49 3.42; Ti 4.76 0.15 0.39; Ti -4.95 -0.05 0.38; C 3.27 -1.87 3.40; C -2.66 -2.55 3.54; C -3.86 -0.49 3.44; Si 4.80 -1.25 -1.84; C -0.28 -3.92 3.53; Si 3.54 -0.65 -3.90; Si -4.88 1.35 -1.79; Si -3.66 0.69 -3.89; C -3.86 -1.86 3.53; C 4.45 0.21 3.45; Ti 3.50 2.08 -3.92; C -5.06 0.19 3.34; Si 1.17 -0.66 -6.04; Si -1.27 0.69 -6.05; Ti 1.13 2.08 -6.03; Ti -1.23 -2.04 -6.03; C 5.64 -0.49 3.52; C -0.44 0.30 6.90; C -0.43 -1.07 6.89; C 0.75 0.99 6.89; Si 3.48 0.68 -6.04; Si -3.58 -0.65 -6.03; Si 5.85 0.69 -3.88; Si -1.22 3.49 -6.04; C 1.93 0.30 6.83; C 0.76 -1.76 6.86; Si -5.95 -0.65 -3.88; C -1.63 0.99 6.89; C -6.24 -0.49 3.48; C 1.94 -1.07 6.81; C -1.62 -1.76 6.89; C 0.74 2.37 6.91; Ti -3.62 2.08 -6.04; C -2.82 0.30 6.84; C -1.64 2.37 6.89; C -2.81 -1.07 6.86; C 3.12 0.99 6.83; C -0.45 3.06 6.92; C 0.77 -3.13 6.87; C 3.13 -1.76 6.79; C -1.61 -3.13 6.89; C -0.42 -3.82 6.90; C -4.00 0.99 6.81; C 4.31 0.30 6.84; C -3.99 -1.76 6.84; C 4.32 -1.07 6.83; Ti -0.05 0.02 -8.17; Si -6.02 0.68 -6.03; Si 2.30 -1.37 -8.16; C -5.19 0.30 6.84; Si 0.01 -2.73 -8.16; Si 2.36 1.40 -8.15; Si -0.10 2.76 -8.16; Si -2.39 1.40 -8.16; Si -2.45 -1.36 -8.16; C -5.18 -1.07 6.86; Ti 4.70 0.02 -8.16; Ti -4.80 0.02 -8.16; Si -0.33 -1.10 10.25; Ti -0.47 1.69 10.20; Si -0.05 -1.38 -10.28; Si -0.03 1.41 -10.29; Si 1.81 0.35 10.25; Ti 2.33 0.02 -10.32; Ti -2.42 0.02 -10.33; Ti 1.93 -2.44 10.20; Si -2.96 0.36 10.25; Ti -2.82 -2.43 10.20; Si 2.30 2.74 -10.28; Si -2.39 -2.71 -10.28; Si -2.45 2.75 -10.29; Si 4.40 -1.09 10.24; Si -4.78 1.41 -10.28; Si -5.07 -1.11 10.25; Si 6.54 0.36 10.25; Ti -7.17 0.02 -10.33"}, "run_times": ["r²SCAN+rVV10 stresses of the perfect crystal, for its lattice, in the DFT code (6 atoms): 131 s on 16 vCPUs (AMD EPYC).", "relaxations with the learned potential PET-MAD, which propose the guest's sites, 3 runs (96 to 111 atoms): 89 to 309 s each on 16 vCPUs (AMD EPYC, Intel Xeon).", "r²SCAN+rVV10 relaxation, 20 runs (96 to 111 atoms): 116 to 554 s each on 8 vCPUs (AMD EPYC, Intel Xeon).", "r²SCAN+rVV10 single point, with a search for lower electronic states, in the DFT code, 10 runs (96 to 111 atoms): 432 to 1,295 s each on 8 vCPUs (AMD EPYC, AMD EPYC 9755, Intel Xeon).", "rev-vdW-DF2 stresses of the perfect crystal, for its lattice, in the DFT code (6 atoms): 64 s on 16 vCPUs (AMD EPYC).", "rev-vdW-DF2 single point, with a search for lower electronic states, in the DFT code, 5 runs (96 to 111 atoms): 179 to 413 s each on 8 vCPUs (AMD EPYC, AMD EPYC 9755, Intel Xeon).", "RPBE+D4 stresses of the perfect crystal, for its lattice, in the DFT code (6 atoms): 67 s on 16 vCPUs (AMD EPYC).", "RPBE+D4 single point, with a search for lower electronic states, in the DFT code, 5 runs (96 to 111 atoms): 183 to 738 s each on 8 vCPUs (AMD EPYC, Intel Xeon).", "r²SCAN+rVV10 single point, with a search for lower electronic states, in the DFT code, in which at least one calculation stopped for want of memory (111 atoms): 1,215 s on 8 vCPUs (AMD EPYC 9755).", "r²SCAN+rVV10 single point, with a search for lower electronic states, in the DFT code (111 atoms): 593 s on 16 vCPUs (AMD EPYC).", "rev-vdW-DF2 single point, with a search for lower electronic states, in the DFT code (111 atoms): 545 s on 16 vCPUs (Intel Xeon).", "RPBE+D4 single point, with a search for lower electronic states, in the DFT code (111 atoms): 227 s on 16 vCPUs (AMD EPYC)."]}